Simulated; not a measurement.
{"formula": "AsTeO5", "space_group": "C2/c", "property": "Bader charges", "method": {"name": "r²SCAN, with Bader's analysis of the density", "program": "our DFT code", "known_error": "In our tests on over 100 crystals, our DFT code's and VASP's mean charges of an element differed by 0.01 e in the median, and by about 0.3 e at most, in perchlorates, where our DFT code's match a calculation with all the electrons."}, "notes": ["Sites are numbered by element in the order of the structure's list, and are given only where an element's atoms differ by 0.05 e or more.", "A Bader charge is not an oxidation state: in a salt it's usually smaller, and in an alloy it also counts how the atoms share the space.", "Our own script averages the atoms' charges, and gives any maximum of the density on a bond between two like atoms of a non-metal or metalloid to those atoms.", "Electrons between the atoms, as in an electride, count as an atom's unless the density has a maximum there.", "The values leave out spin–orbit coupling."], "caution": "The crystal's structure or ground state is in some doubt; see the notes after the results.", "values": {"mean_charges_e": {"As": 2.84, "Te": 3.01, "O": -1.17}, "charges_of_unlike_sites_e": {"O1": -1.14, "O2": -1.17, "O3": -1.19}, "mean_basin_volumes_Å3": {"As": 7.9, "Te": 10.8, "O": 16.2}}, "structure": {"cell": {"a": 7.009, "b": 8.656, "c": 7.442, "beta": 115.43}, "sites": [["As", "4e", 0, 0.3258, 0.25], ["Te", "4a", 0, 0, 0], ["O", "4e", 0, 0.9299, 0.25], ["O", "8f", 0.1024, 0.2159, 0.1236], ["O", "8f", 0.1892, 0.4384, 0.4198]], "relaxed_in": "r²SCAN", "starting_structure": "a calculated one from the Alexandria database"}, "ground_state": {"method": "r²SCAN", "program": "our DFT code", "energy_above_hull_meV_per_atom": 85, "magnetic_order": "none"}, "notes_on_the_results": {"notes": ["The basins leave out 2% of the cell, where the density is under 0.001 electrons per bohr³.", "The remaining notes are on the crystal's structure and ground state.", "By the formula's charges, its Te has a partly filled s shell, so in the real crystal those ions may split into two valences and open a gap. In our tests BaBiO₃, SrBiO₃ and BiO₂ were metals with one Bi site, but had gaps in lower forms with two."]}, "run_times": {"this_property": ["Our DFT code, r²SCAN single point with Bader charges (14 atoms, 504 k-points): 15 s on 16 vCPUs (AMD EPYC)."]}}